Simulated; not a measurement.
{"formula": "Sb2S3", "space_group": "Pnma", "property": "relaxed structure and ground state", "method": {"name": "vdW-DF3-opt2", "program": "VASP 6.6.1", "in_general": "The crystal is relaxed with density functional theory in VASP, a plane-wave PAW code, using vdW-DF3-opt2, a nonlocal van der Waals functional, with spin. DFT starts from a learned potential's guess (PET-MAD or PET-OMat) where that lies near the starting structure, and from the starting structure too where the guess goes far. A few collinear magnetic orders are tried wherever a moment survives, and the relaxation keeps the starting symmetry unless such an order lowers it. All this is at 0 K, for perfectly ordered crystals, without zero-point energy, spin–orbit coupling or a Hubbard U. VASP gives the energies, forces and stresses, and our own optimiser moves the atoms and the cell, with the stress corrected for the finite cutoff."}, "structure": {"cell": {"a": 11.319, "b": 3.868, "c": 11.061}, "sites": [["Sb", "4c", 0.0231, 0.25, 0.1732], ["Sb", "4c", 0.3477, 0.25, 0.9649], ["S", "4c", 0.0502, 0.25, 0.626], ["S", "4c", 0.2096, 0.25, 0.3067], ["S", "4c", 0.3753, 0.25, 0.559]], "relaxed_in": "vdW-DF3-opt2", "starting_structure": "a measured one from the Crystallography Open Database", "before_relaxation": {"space_group": "Pnma", "cell": {"a": 11.314, "b": 3.837, "c": 11.234}, "sites": [["Sb", "4c", 0.0294, 0.25, 0.174], ["Sb", "4c", 0.3506, 0.25, 0.964], ["S", "4c", 0.0498, 0.25, 0.623], ["S", "4c", 0.2078, 0.25, 0.3081], ["S", "4c", 0.3751, 0.25, 0.5612]]}}, "values": {"volume_Å3_per_atom": 24.21, "density_g_per_cm3": 4.66, "formation_energy_eV_per_atom": -0.318, "band_gap_eV": 1.22, "least_direct_gap_eV": 1.24, "magnetic_order": "none"}, "measured": ["Measured at 293 K: a = 11.314 Å, b = 3.837 Å and c = 11.234 Å (Kyono et al., Physics and Chemistry of Minerals, 2002; COD 9007051). The relaxed volume is 0.7% smaller. In the measured cell, the relaxed fractional coordinates put every atom within 0.08 Å of its measured place."], "notes_on_the_results": {"notes": ["Relaxed Sb₂S₃: space group Pnma, 20 atoms in the primitive cell, 24.21 Å³ per atom, 4.66 g/cm³", "Neighbours: Sb1 has 6 S (3 at 2.58, 2 at 3.06 and 1 at 3.07 Å) [1 more S at 3.56 Å]. Sb2 has 5 S (1 at 2.50, 2 at 2.69 and 2 at 2.87 Å) [2 more S at 3.35 Å]. S1 has 5 Sb (1 at 2.50, 2 at 2.87 and 2 at 3.06 Å). S2 has 3 Sb (1 at 2.58 and 2 at 2.69 Å). S3 has 3 Sb (2 at 2.58 and 1 at 3.07 Å, the nearest two 97° apart). The shortest Sb–Sb distance is 3.87 Å.", "The strongest bonds, judged by their lengths, form chains, and the shortest contact between those is Sb–S at 3.07 Å.", "Formation energy: −0.318 eV per atom, from rhombohedral Sb (space group R-3m) and orthorhombic S₈ (space group Fddd).", "Magnetism: no moments survive from a start with parallel spins.", "Band gap (vdW-DF3-opt2): 1.22 eV, indirect, from a point near k = (0.33, 0, 0.17) to a point near k = (0, 0, 0.28). At their nearest, the two edges' k-points lie 0.20 Å⁻¹ apart. The least direct gap is 1.24 eV, at a point near k = (0, 0, 0.17). Here k is in the reciprocal axes of the conventional cell."]}, "run_times": {"this_calculation": ["VASP, vdW-DF3-opt2 single point (20 atoms, 12 k-points, spin-polarised, light settings): 3.4 min on 32 vCPUs (AMD EPYC).", "The learned potential PET-OMat, finite-difference Hessian to precondition DFT's relaxation, 2 runs (20 atoms): 9 to 11 s each on 4 vCPUs (AMD EPYC).", "VASP, vdW-DF3-opt2 relaxation, 2 runs (20 atoms): 4.1 min (40 k-points, 3 steps) and 9.6 min (12 k-points, 8 steps) on 32 vCPUs (AMD EPYC).", "VASP, vdW-DF3-opt2 single point with band energies (20 atoms, 20 k-points, bands at 113 k-points): 9.1 min on 32 vCPUs (AMD EPYC).", "Together these used 14 vCPU-hours."]}}